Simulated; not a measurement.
{"formula": "Eu2Mg17", "space_group": "P6_3/mmc", "property": "electric field gradients and quadrupole couplings", "method": {"name": "r²SCAN", "program": "dft", "known_error": "In our tests on 74 crystals, none a known magnet or with a U, 83 quadrupole couplings lay typically 10% from the measured ones, but small ones can be far off, and in four salts with nearly degenerate d orbitals Fe's Mössbauer splittings were mostly 1.6 to 3 times too large."}, "notes": ["Spin–orbit coupling is left out, which can move the gradients at and beside Eu. In our tests it moved some heavy elements' by next to nothing, and Bi's in Bi₂Se₃ by over half.", "The gradients are those of the magnetic state, whose order, uneven filling of the orbitals or slight distortion can give a site a gradient or an asymmetry that the structure's symmetry forbids. An NQR line leaves out the hyperfine field of that order, which would split it.", "The remaining notes are on the crystal's structure and ground state.", "r²SCAN puts Eu's filled 4f levels too high, which narrows the gap of a compound of divalent Eu or closes it, and its volume can be 5% too small.", "r²SCAN can choose the wrong magnetic order in a metal."], "caution": "Some of these results are doubtful; see the notes after them.", "values": {"sites": null}, "structure": {"cell": {"a": 10.393, "c": 10.21}, "sites": [["Eu", "2b", 0, 0, 0.25], ["Eu", "2c", "1/3", "2/3", 0.25], ["Mg", "4f", "1/3", "2/3", 0.6012], ["Mg", "6g", 0.5, 0, 0], ["Mg", "12j", 0.3651, 0.0364, 0.25], ["Mg", "12k", 0.1648, 0.3296, 0.0211]], "relaxed_in": "r²SCAN", "starting_structure": "a calculated one from the Open Quantum Materials Database"}, "ground_state": {"method": "r²SCAN", "program": "dft", "energy_above_hull_meV_per_atom": 0, "magnetic_order": "ferrimagnetic"}, "notes_on_the_results": {"notes": ["The gradients are for atoms at rest. Vzz is the tensor's principal value of largest size, in 10²¹ V/m², and η its asymmetry. C_Q is the size of eQVzz/h, for ²⁵Mg, which has spin 5/2 and Q = +199 mb (Stone, IAEA, INDC(NDS)-0833, 2021). A site's number counts its element's sites in the structure's order. None is given as a value, since a gradient at Mg didn't settle.", "The gradient at Mg1 didn't settle, since its Vzz of about +0.03 changes by 0.07 on a coarser mesh of k-points.", "At Mg2, Vzz = +0.33 at 58° to its shortest bond (to Mg) and η = 0.51, so ²⁵Mg has C_Q = 1.59 MHz and its highest NQR line at 0.456 MHz. A coarser mesh of k-points changes it by 6%.", "At Mg3, Vzz = +0.67 at right angles to c and η = 0.15, so ²⁵Mg has C_Q = 3.21 MHz and its highest NQR line at 0.957 MHz.", "At Mg4, Vzz = −0.60 at right angles to c and η = 0.81, so ²⁵Mg has C_Q = 2.88 MHz and its highest NQR line at 0.786 MHz.", "Vzz at other sites: Eu1 +1.94, Eu2 −1.73.", "At another element's site that isn't called unsure, a coarser mesh of k-points may change the gradient by up to a quarter, or by 0.04 × 10²¹ V/m² where it is small.", "The remaining notes are on the crystal's structure and ground state.", "Its opposed Eu moments are equal, as in an antiferromagnet, and it counts as ferrimagnetic only because no symmetry relates their sites."]}, "run_times": {"this_property": ["r²SCAN single point with electric field gradients, 2 runs (38 atoms, spin-polarised): 1.9 min (4×4×4 k-mesh) and 5.5 min (5×5×5 k-mesh) on 16 vCPUs (AMD EPYC)."]}}